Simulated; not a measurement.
{"formula": "NaNpTiO6", "space_group": "P-31c", "property": "orbital make-up of the electronic states", "method": {"name": "r²SCAN, with Löwdin's projections of the states", "program": "our DFT code", "known_error": "In our tests on 61 crystals, our DFT code and VASP agreed within 0.05 eV on a centre and 1 point on a share nine times in ten, but another choice of orbitals often changes a share by 10 to 60% of itself, and typically moves a centre by 0.1 eV, or by 0.3 for an early metal's d and 0.7 for a metal's p."}, "notes": ["Our DFT code projects the states on free atoms' orbitals, made orthogonal by Löwdin's method, and our own script averages over energy, so counts and shares are approximate.", "A shell's centre is the mean energy of the middle 80% of its filled states, over all its element's atoms, and its marks are the means around their 10% and 90% points. Its count includes its share of the bonds, so a formally empty shell has one too.", "What a shell has below the lowest energy that is counted, as in the 2s bands of N, O and F, is left out, so its count can be short.", "Energies are from the valence-band top, and states are counted down to −12 eV. A shell may have gaps between its marks, so its centre is a mean and needn't be a level. Weight in a distant band can pull a mark far out, and the centre too.", "In reality the 5f states of Np are much changed by spin–orbit coupling and by correlation, which are left out, so their figures are only a rough guide.", "The shares of the highest filled and the lowest empty state are means over any states that are degenerate with them. Those within 0.3 eV can differ, since a flatter band nearby can outweigh that state.", "The rest of the states lies in shells that aren't named, such as most elements' outer s, or in no orbital, as between the atoms. Most metals' empty p shells aren't projected on, so their neighbours' counts and shares take in part of that weight.", "The d shell of Np is wide enough to take in part of the neighbours' states, so its weight in the filled states can be too high.", "The remaining notes are on the crystal's structure and ground state.", "Where empty 5f levels set the gap, that in r²SCAN can be far narrower than a hybrid functional's, and we haven't tested it against measurement.", "With spin–orbit coupling a gap in r²SCAN is usually too narrow, so it needn't be nearer the real one than the gap without."], "values": {"filled_shells": {"Np 6d": {"electrons_per_atom": 1.6, "centre_eV": -3.45, "lower_mark_eV": -4.1, "upper_mark_eV": -1.9}, "Np 5f": {"electrons_per_atom": 3.5, "centre_eV": -1.93, "lower_mark_eV": -3.3, "upper_mark_eV": -0.5}, "Ti 3d": {"electrons_per_atom": 1.9, "centre_eV": -2.81, "lower_mark_eV": -4.0, "upper_mark_eV": -0.9}, "O 2p": {"electrons_per_atom": 4.6, "centre_eV": -2.15, "lower_mark_eV": -3.8, "upper_mark_eV": -0.5}}, "shares_within_0.3_eV_of_the_valence_band_top_percent": {"O 2p": 82, "Np 5f": 9, "Ti 3d": 2, "the rest": 6}, "shares_within_0.3_eV_of_the_conduction_band_bottom_percent": {"Np 5f": 94, "O 2p": 6}, "shares_of_the_highest_filled_state_percent": {"O 2p": 80, "Np 5f": 12, "Ti 3d": 1, "the rest": 7}, "shares_of_the_lowest_empty_state_percent": {"Np 5f": 96, "O 2p": 4}}, "structure": {"cell": {"a": 5.359, "c": 9.863}, "sites": [["Na", "2b", 0, 0, 0], ["Np", "2c", "1/3", "2/3", 0.25], ["Ti", "2d", "2/3", "1/3", 0.25], ["O", "12i", 0.0062, 0.3768, 0.6443]], "relaxed_in": "r²SCAN", "starting_structure": "a calculated one from the Alexandria database"}, "ground_state": {"method": "r²SCAN", "program": "our DFT code", "energy_above_hull_meV_per_atom": 99, "magnetic_order": "none"}, "run_times": {"this_property": ["Our DFT code, r²SCAN single point with density of states (18 atoms, 108 k-points, 864-point k-mesh for the density of states): 21 s on 16 vCPUs (Intel Xeon)."]}}